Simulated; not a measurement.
{"formula": "Li2TiOsO6", "space_group": "R3", "property": "band gap", "method": {"name": "HSE06, without phonons or spin–orbit coupling", "program": "dft", "known_error": "In our one test on a magnet of a 4d or 5d metal HSE06's gap was about 2 eV wider than the measured one, and in 44 magnetic insulators of 3d metals it missed by 0.7 eV on average."}, "notes": ["Whether the gap is direct is judged in the zone of the magnetic cell, which is twice as large as the crystal's primitive cell and folds its bands.", "HSE06 with spin–orbit coupling isn't set up here for magnets.", "Spin–orbit coupling, which is left out, may change this gap.", "An atomic sphere holds only a third to three quarters of a 4d or 5d ion's spin.", "The remaining notes are on the crystal's structure and ground state.", "Without a U, r²SCAN can turn an insulating oxide or halide with moments into a metal.", "The magnetic orders were compared without spin–orbit coupling, which is strong on Os, and can change which is lowest.", "r²SCAN can give a metal moments that are too large, or that the real one lacks, and can choose the wrong order."], "caution": "Some of these results are doubtful; see the notes after them.", "structure": {"cell": {"a": 5.04, "c": 13.353}, "sites": [["Li", "3a", 0, 0, 0], ["Li", "3a", 0, 0, 0.5002], ["Ti", "3a", 0, 0, 0.2174], ["Os", "3a", 0, 0, 0.714], ["O", "9b", 0.0008, 0.3816, 0.458], ["O", "9b", 0.0522, 0.7091, 0.2929]], "relaxed_in": "r²SCAN", "starting_structure": "a calculated one, made by putting other elements into a structure from the Materials Project or the Crystallography Open Database and relaxing it with the learned potential PET-OMat"}, "values": {"band_gap_eV": 0.49, "gap_type": "indirect", "least_direct_gap_eV": 1.05, "band_gap_with_spin_orbit_eV": null, "sizes_of_the_largest_moments_within_atomic_spheres_μB": {"Os": 0.84, "O": 0.1}}, "ground_state": {"method": "r²SCAN", "program": "dft", "energy_above_hull_meV_per_atom": 37, "band_gap_eV": 0.0, "band_gap_with_spin_orbit_eV": 0.0, "magnetic_order": "antiferromagnetic", "kind_of_order_is_decided_in_this_method": false}, "notes_on_the_results": {"notes": ["HSE06 can hold up moments and open a false gap in a compound of a 4d or 5d metal that is really a metal, as many ruthenates and molybdates are.", "The remaining notes are on the crystal's structure and ground state.", "The magnetic order is undecided, since the states that were compared may fill their orbitals differently.", "In its magnetic order, a distortion shifts atoms by up to 0.01 Å, which is averaged out in the structure that is given."]}, "run_times": {"this_property": ["HSE06 single point with band energies, 4 runs (20 atoms, 90 k-points, spin-polarised): from 1.9 min (bands at 15 k-points) to 3.8 min (bands at 11 k-points) on 16 vCPUs, summing to 11 min.", "PBEsol+U single point, 6 runs (20 atoms, 18 k-points, spin-polarised): 10 to 24 s each on 4 vCPUs (Intel Xeon), summing to 98 s.", "PBEsol+U search for the lowest filling of the orbitals (20 atoms, 18 k-points, spin-polarised, light settings): 76 s on 4 vCPUs (Intel Xeon).", "Together these used 3.2 vCPU-hours."]}}